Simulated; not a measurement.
{"formula": "Ba2Mn2S5", "space_group": "C2/m", "property": "band gap and magnetic moments under pressure", "method": {"name": "r²SCAN, from cells of slightly less and more volume with the shape and atoms relaxed, at 0 K", "program": "dft", "known_error": "In our tests of r²SCAN on nine mostly stiff crystals without moments, the gap's dE/d ln V was on average 1.0 eV from the measured one and its dE/dP 7 meV per GPa, though a soft crystal's error per GPa can be many times that, and those tests say nothing of a magnet's slopes."}, "notes": ["The remaining notes are on the crystal's structure and ground state.", "r²SCAN can choose the wrong magnetic order, or give one to a crystal that really has none."], "caution": "The crystal's structure or ground state is in some doubt; see the notes after the results.", "values": {"gap_slope_with_pressure_meV_per_GPa": 23.7, "gap_slope_with_log_volume_eV": -1.12, "least_direct_gap_slope_with_log_volume_eV": -1.71, "log_moment_slope_with_log_volume": 0.32, "hydrostatic_bulk_modulus_GPa": 47.4}, "structure": {"cell": {"a": 13.13, "b": 4.15, "c": 8.069, "beta": 93.79}, "sites": [["Ba", "4i", 0.42, 0, 0.6992], ["Mn", "4i", 0.1629, 0, 0.884], ["S", "2a", 0, 0, 0], ["S", "4i", 0.102, 0, 0.6133], ["S", "4i", 0.2495, 0, 0.1524]], "relaxed_in": "r²SCAN", "starting_structure": "a calculated one from the Alexandria database"}, "ground_state": {"method": "r²SCAN", "program": "dft", "energy_above_hull_meV_per_atom": 85, "band_gap_eV": 0.57, "magnetic_order": "antiferromagnetic"}, "notes_on_the_results": {"notes": ["With 2% less and more volume (steps of 0.02 in ln V), and the shape and atoms relaxed, in the same magnetic order, the pressure changes by +0.99 and −0.91 GPa, which is a bulk modulus of 47.4 GPa. Each 1% of volume changes a by 0.44%, b by 0.24% and c by 0.33%, and the angles too.", "The r²SCAN gap changes by +24 meV when squeezed and by −20 meV when stretched, so dE/d ln V is −1.12 eV and dE/dP is 23.7 meV per GPa.", "The least direct gap changes by +38 meV when squeezed and by −31 meV when stretched, so its dE/d ln V is −1.71 eV and its dE/dP is 36.0 meV per GPa.", "The integral of the spin density's size, which is 0.95 μB per atom, changes by −0.65% when squeezed and by +0.63% when stretched, so d ln m/d ln V is 0.32.", "The remaining notes are on the crystal's structure and ground state.", "Without a U, the gap in r²SCAN of a compound with moments on an open d shell can be several times too narrow."]}, "run_times": {"this_property": ["r²SCAN relaxation in a fixed cell, 9 runs (18 atoms, 96 k-points, spin-polarised): from 31 s (2 steps) to 68 s (4 steps) on 16 vCPUs (Intel Xeon), summing to 7.2 min.", "r²SCAN single point with band energies, 3 runs (18 atoms, 96 k-points, spin-polarised): from 24 s to 36 s (both of those: bands at 33 k-points) on 16 vCPUs (Intel Xeon), summing to 88 s.", "Together these used 2.3 vCPU-hours."]}}